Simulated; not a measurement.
{"formula": "TiMn2", "space_group": "P6_3/mmc", "property": "Raman spectrum", "method": {"name": "harmonic modes at Γ, from force constants by displacements in r²SCAN", "program": "The DFT code, with our own scripts for the modes and their symmetries", "known_error": "In our tests on 8 metals, half of 23 measured Raman lines were met within 2.1%, but three were 13 to 15% off."}, "notes": ["The lines' areas aren't calculated.", "The magnetic order has less symmetry than the atoms, and the modes are averaged over its domains, so any splitting that it causes is left out.", "Scattering by magnons is left out.", "The k-points can move a metal's low modes far: in our tests a denser mesh raised one by half in one metal, and made a large imaginary one real in another.", "The remaining notes are on the crystal's structure and ground state.", "r²SCAN can give a metal moments that are too large, or that the real one lacks, and can choose the wrong order."], "caution": "Some of these results are doubtful; see the notes after them.", "structure": {"cell": {"a": 4.985, "c": 7.91}, "sites": [["Ti", "4f", "1/3", "2/3", 0.0695], ["Mn", "2a", 0, 0, 0], ["Mn", "6h", 0.8277, 0.6554, 0.25]], "relaxed_in": "r²SCAN", "starting_structure": "a measured one from the Crystallography Open Database"}, "values": {"lines_allowed_by_symmetry": 7, "strongest_line_cm-1": null, "strongest_line_percent_of_area": null, "strongest_line_efficiency_1e-9_per_cm_per_sr": null, "total_efficiency_1e-9_per_cm_per_sr": null, "lines": [{"frequency_cm-1": 136, "symmetry": "E2g", "kinetic_energy_and_motion": "Mn 93%"}, {"frequency_cm-1": 179, "symmetry": "E1g", "kinetic_energy_and_motion": "Mn 98%"}, {"frequency_cm-1": 226, "symmetry": "E2g", "kinetic_energy_and_motion": "Ti 82%, Mn 18%"}, {"frequency_cm-1": 238, "symmetry": "E1g", "kinetic_energy_and_motion": "Ti 98%"}, {"frequency_cm-1": 254, "symmetry": "A1g", "kinetic_energy_and_motion": "Ti 100%"}, {"frequency_cm-1": 279, "symmetry": "E2g", "kinetic_energy_and_motion": "Mn 89%"}, {"frequency_cm-1": 362, "symmetry": "A1g", "kinetic_energy_and_motion": "Mn 100%"}], "optical_modes_by_where_symmetry_allows_them": {"Raman": "2A1g + 2E1g + 3E2g", "infrared": "2A2u + 3E1u", "neither Raman nor infrared": "A2g + 2B1g + B1u + 3B2u + 3E2u"}}, "ground_state": {"method": "r²SCAN", "program": "dft", "energy_above_hull_meV_per_atom": 0, "magnetic_order": "antiferromagnetic"}, "notes_on_the_results": {"notes": ["In r²SCAN the crystal has no gap, so any laser would be in resonance.", "A separate calculation of its harmonic spectrum, by frozen waves, found no imaginary mode at its own wavevectors.", "The remaining notes are on the crystal's structure and ground state.", "Its volume ends 6% larger than in the measured structure from which it began, which is beyond the usual error.", "In its magnetic order, a distortion strains the crystal by up to 1.7% and shifts atoms by up to 0.09 Å, which is averaged out in the structure that is given."]}, "run_times": {"this_property": ["r²SCAN finite-difference Γ-point phonons with their ground state (24 atoms, 280 k-points, spin-polarised): 2.1 h on 16 vCPUs (AMD EPYC)."]}}